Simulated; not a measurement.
{"series": "A film of tetragonal (P4mm) BaTiO₃ (001), 17 cation planes thick, at the polar bulk's lattice, between Rh-ended RhAl(001) electrodes", "what_changes": "the film's endings", "about": "These values are gathered from the members' own records, and the series may have further members that aren't given here. A pair of members is compared in the methods that have both. The methods disagree on it if two put it in opposite orders, each by more than any stated margin, and it's otherwise too close to tell if one is within that margin. Signs are counted likewise. A percentage is null where the mean size is within the margin. Agreement between methods doesn't show that they're right.", "quantities": [{"quantity": "the electron barrier with the polarisation pointing away from the electrode, where HSE06 was also run in the whole stack, in eV", "methods_and_checks": ["Each is a shorted, periodic stack at 0 K, relaxed in r²SCAN+rVV10 in VASP from one domain, with interfaces that the learned potential PET-MAD proposed. The other methods are single points on that structure. The electrodes are strained onto the film, by amounts and in cells that can differ between members. An alloy is one ordered arrangement. A stack with an electrode of pure Fe, Co or Ni has collinear spin, and any other has no spin, even if it's magnetic. A barrier is the distance from the Fermi level to the film's band edge, extrapolated to its outermost cations along the straight line of the electrostatic potential at its middle's atoms, whose slope is the field. In a polar (001) fluorite that line is fitted with a tail from each face, which falls to 31% a plane, so its field is the one that the middle would have without the faces' distortions. The values with HSE06's edges are r²SCAN+rVV10's, moved by HSE06's shift of the edge in the film's bulk, so for one bulk their changes are r²SCAN+rVV10's own. These ideal interfaces miss our marks against measured ones, which are rough, oxidised and full of defects. Our 52 barriers with HSE06's edges are a mean of 0.6 eV (28%) off, counting three that we couldn't calculate as wholly wrong, and their changes between electrodes 0.47 eV (94%), with 71% of signs right. In GaN the Fermi level always came out too near the valence band, by up to 1.2 eV. In our own tests, HSE06 in the whole stack differed from its edges alone by a mean of 0.15 eV, and by up to 0.7 (25%). An electrode twice as thick moved two stacks' barriers by up to 0.07 eV (3%), and Quantum ESPRESSO matched VASP's PBEsol barriers to a mean of 0.01 eV (under 1%). Faces of nearly the same energy can have very different barriers, and the search can miss a lower one. Between HfO₂, Hf₀.₅Zr₀.₅O₂ and ZrO₂ on one electrode, beyond the usual shift between those films, 30% of the barriers differed by over 0.25 eV (14% of their mean), and the worst by 2.5 eV, which can reverse the change on switching. So such a difference may come from the face that was found, and not from the film or electrode."], "members": [{"member": "ending in BaO", "note": "It has doubts on a band edge that may pin a lower method.", "HSE06's edges on r²SCAN+rVV10's line-up": 0.82, "HSE06 in the whole stack": 0.97}, {"member": "ending in TiO₂", "note": "It has doubts on the k-mesh. ", "HSE06's edges on r²SCAN+rVV10's line-up": 0.64, "HSE06 in the whole stack": 0.48}], "agreement": {"margin": 0.05, "HSE06 in the whole stack against HSE06's edges on r²SCAN+rVV10's line-up": {"on_each_member's_sign": {"agree": 2, "disagree": 0}, "on_each_pair's_order": {"agree": 1, "disagree": 0}, "mean_difference": -0.005, "mean_absolute_difference_as_percent_of_the_mean_size": 21.2, "mean_absolute_difference_in_changes_between_members_as_percent_of_their_mean_size": 172.2}}}, {"quantity": "the electron barrier with the polarisation pointing towards the electrode, where HSE06 was also run in the whole stack, in eV", "methods_and_checks": ["Each is a shorted, periodic stack at 0 K, relaxed in r²SCAN+rVV10 in VASP from one domain, with interfaces that the learned potential PET-MAD proposed. The other methods are single points on that structure. The electrodes are strained onto the film, by amounts and in cells that can differ between members. An alloy is one ordered arrangement. A stack with an electrode of pure Fe, Co or Ni has collinear spin, and any other has no spin, even if it's magnetic. A barrier is the distance from the Fermi level to the film's band edge, extrapolated to its outermost cations along the straight line of the electrostatic potential at its middle's atoms, whose slope is the field. In a polar (001) fluorite that line is fitted with a tail from each face, which falls to 31% a plane, so its field is the one that the middle would have without the faces' distortions. The values with HSE06's edges are r²SCAN+rVV10's, moved by HSE06's shift of the edge in the film's bulk, so for one bulk their changes are r²SCAN+rVV10's own. These ideal interfaces miss our marks against measured ones, which are rough, oxidised and full of defects. Our 52 barriers with HSE06's edges are a mean of 0.6 eV (28%) off, counting three that we couldn't calculate as wholly wrong, and their changes between electrodes 0.47 eV (94%), with 71% of signs right. In GaN the Fermi level always came out too near the valence band, by up to 1.2 eV. In our own tests, HSE06 in the whole stack differed from its edges alone by a mean of 0.15 eV, and by up to 0.7 (25%). An electrode twice as thick moved two stacks' barriers by up to 0.07 eV (3%), and Quantum ESPRESSO matched VASP's PBEsol barriers to a mean of 0.01 eV (under 1%). Faces of nearly the same energy can have very different barriers, and the search can miss a lower one. Between HfO₂, Hf₀.₅Zr₀.₅O₂ and ZrO₂ on one electrode, beyond the usual shift between those films, 30% of the barriers differed by over 0.25 eV (14% of their mean), and the worst by 2.5 eV, which can reverse the change on switching. So such a difference may come from the face that was found, and not from the film or electrode."]}, {"quantity": "the electron barrier at the top electrode, with the polarisation pointing towards it, with HSE06's band edges, in eV", "methods_and_checks": ["Each is a shorted, periodic stack at 0 K, relaxed in r²SCAN+rVV10 in VASP from one domain, with interfaces that the learned potential PET-MAD proposed. The other methods are single points on that structure. The electrodes are strained onto the film, by amounts and in cells that can differ between members. An alloy is one ordered arrangement. A stack with an electrode of pure Fe, Co or Ni has collinear spin, and any other has no spin, even if it's magnetic. A barrier is the distance from the Fermi level to the film's band edge, extrapolated to its outermost cations along the straight line of the electrostatic potential at its middle's atoms, whose slope is the field. In a polar (001) fluorite that line is fitted with a tail from each face, which falls to 31% a plane, so its field is the one that the middle would have without the faces' distortions. The values with HSE06's edges are r²SCAN+rVV10's, moved by HSE06's shift of the edge in the film's bulk, so for one bulk their changes are r²SCAN+rVV10's own. These ideal interfaces miss our marks against measured ones, which are rough, oxidised and full of defects. Our 52 barriers with HSE06's edges are a mean of 0.6 eV (28%) off, counting three that we couldn't calculate as wholly wrong, and their changes between electrodes 0.47 eV (94%), with 71% of signs right. In GaN the Fermi level always came out too near the valence band, by up to 1.2 eV. In our own tests, HSE06 in the whole stack differed from its edges alone by a mean of 0.15 eV, and by up to 0.7 (25%). An electrode twice as thick moved two stacks' barriers by up to 0.07 eV (3%), and Quantum ESPRESSO matched VASP's PBEsol barriers to a mean of 0.01 eV (under 1%). Faces of nearly the same energy can have very different barriers, and the search can miss a lower one. Between HfO₂, Hf₀.₅Zr₀.₅O₂ and ZrO₂ on one electrode, beyond the usual shift between those films, 30% of the barriers differed by over 0.25 eV (14% of their mean), and the worst by 2.5 eV, which can reverse the change on switching. So such a difference may come from the face that was found, and not from the film or electrode."]}, {"quantity": "the electron barrier at the top electrode, with the polarisation pointing towards it, in eV", "methods_and_checks": ["Each is a shorted, periodic stack at 0 K, relaxed in r²SCAN+rVV10 in VASP from one domain, with interfaces that the learned potential PET-MAD proposed. The other methods are single points on that structure. The electrodes are strained onto the film, by amounts and in cells that can differ between members. An alloy is one ordered arrangement. A stack with an electrode of pure Fe, Co or Ni has collinear spin, and any other has no spin, even if it's magnetic. A barrier is the distance from the Fermi level to the film's band edge, extrapolated to its outermost cations along the straight line of the electrostatic potential at its middle's atoms, whose slope is the field. In a polar (001) fluorite that line is fitted with a tail from each face, which falls to 31% a plane, so its field is the one that the middle would have without the faces' distortions. These ideal interfaces miss our marks against measured ones, which are rough, oxidised and full of defects. Our 52 barriers with HSE06's edges are a mean of 0.6 eV (28%) off, counting three that we couldn't calculate as wholly wrong, and their changes between electrodes 0.47 eV (94%), with 71% of signs right. In GaN the Fermi level always came out too near the valence band, by up to 1.2 eV. In our own tests, HSE06 in the whole stack differed from its edges alone by a mean of 0.15 eV, and by up to 0.7 (25%). An electrode twice as thick moved two stacks' barriers by up to 0.07 eV (3%), and Quantum ESPRESSO matched VASP's PBEsol barriers to a mean of 0.01 eV (under 1%). Faces of nearly the same energy can have very different barriers, and the search can miss a lower one. Between HfO₂, Hf₀.₅Zr₀.₅O₂ and ZrO₂ on one electrode, beyond the usual shift between those films, 30% of the barriers differed by over 0.25 eV (14% of their mean), and the worst by 2.5 eV, which can reverse the change on switching. So such a difference may come from the face that was found, and not from the film or electrode."], "members": [{"member": "ending in BaO", "note": "It has doubts on a band edge that may pin a lower method.", "r²SCAN+rVV10": 0.47, "PBEsol": 0.41, "LDA": 0.33, "RPBE": 0.43, "TASK": 0.5}, {"member": "ending in TiO₂", "note": "It has doubts on the k-mesh. ", "r²SCAN+rVV10": -0.26, "PBEsol": -0.27, "LDA": -0.27, "RPBE": -0.26, "TASK": -0.27}], "agreement": {"margin": 0.05, "all methods": {"on_each_member's_sign": {"agree": 2, "disagree": 0}, "on_each_pair's_order": {"agree": 1, "disagree": 0}}, "PBEsol against r²SCAN+rVV10": {"on_each_member's_sign": {"agree": 2, "disagree": 0}, "on_each_pair's_order": {"agree": 1, "disagree": 0}, "mean_difference": -0.035, "mean_absolute_difference_as_percent_of_the_mean_size": 9.6, "mean_absolute_difference_in_changes_between_members_as_percent_of_their_mean_size": 6.8}, "LDA against r²SCAN+rVV10": {"on_each_member's_sign": {"agree": 2, "disagree": 0}, "on_each_pair's_order": {"agree": 1, "disagree": 0}, "mean_difference": -0.075, "mean_absolute_difference_as_percent_of_the_mean_size": 20.5, "mean_absolute_difference_in_changes_between_members_as_percent_of_their_mean_size": 17.8}, "RPBE against r²SCAN+rVV10": {"on_each_member's_sign": {"agree": 2, "disagree": 0}, "on_each_pair's_order": {"agree": 1, "disagree": 0}, "mean_difference": -0.02, "mean_absolute_difference_as_percent_of_the_mean_size": 5.5, "mean_absolute_difference_in_changes_between_members_as_percent_of_their_mean_size": 5.5}, "TASK against r²SCAN+rVV10": {"on_each_member's_sign": {"agree": 2, "disagree": 0}, "on_each_pair's_order": {"agree": 1, "disagree": 0}, "mean_difference": 0.01, "mean_absolute_difference_as_percent_of_the_mean_size": 5.5, "mean_absolute_difference_in_changes_between_members_as_percent_of_their_mean_size": 5.5}}}, {"quantity": "the electron barrier at the top electrode, with the polarisation pointing away from it, with HSE06's band edges, in eV", "methods_and_checks": ["Each is a shorted, periodic stack at 0 K, relaxed in r²SCAN+rVV10 in VASP from one domain, with interfaces that the learned potential PET-MAD proposed. The other methods are single points on that structure. The electrodes are strained onto the film, by amounts and in cells that can differ between members. An alloy is one ordered arrangement. A stack with an electrode of pure Fe, Co or Ni has collinear spin, and any other has no spin, even if it's magnetic. A barrier is the distance from the Fermi level to the film's band edge, extrapolated to its outermost cations along the straight line of the electrostatic potential at its middle's atoms, whose slope is the field. In a polar (001) fluorite that line is fitted with a tail from each face, which falls to 31% a plane, so its field is the one that the middle would have without the faces' distortions. The values with HSE06's edges are r²SCAN+rVV10's, moved by HSE06's shift of the edge in the film's bulk, so for one bulk their changes are r²SCAN+rVV10's own. These ideal interfaces miss our marks against measured ones, which are rough, oxidised and full of defects. Our 52 barriers with HSE06's edges are a mean of 0.6 eV (28%) off, counting three that we couldn't calculate as wholly wrong, and their changes between electrodes 0.47 eV (94%), with 71% of signs right. In GaN the Fermi level always came out too near the valence band, by up to 1.2 eV. In our own tests, HSE06 in the whole stack differed from its edges alone by a mean of 0.15 eV, and by up to 0.7 (25%). An electrode twice as thick moved two stacks' barriers by up to 0.07 eV (3%), and Quantum ESPRESSO matched VASP's PBEsol barriers to a mean of 0.01 eV (under 1%). Faces of nearly the same energy can have very different barriers, and the search can miss a lower one. Between HfO₂, Hf₀.₅Zr₀.₅O₂ and ZrO₂ on one electrode, beyond the usual shift between those films, 30% of the barriers differed by over 0.25 eV (14% of their mean), and the worst by 2.5 eV, which can reverse the change on switching. So such a difference may come from the face that was found, and not from the film or electrode."], "members": [{"member": "ending in BaO", "note": "It has doubts on a band edge that may pin a lower method.", "HSE06's edges on r²SCAN+rVV10's line-up": 0.82}, {"member": "ending in TiO₂", "note": "It has doubts on the k-mesh. ", "HSE06's edges on r²SCAN+rVV10's line-up": 0.64}]}, {"quantity": "the electron barrier at the top electrode, with the polarisation pointing away from it, in eV", "methods_and_checks": ["Each is a shorted, periodic stack at 0 K, relaxed in r²SCAN+rVV10 in VASP from one domain, with interfaces that the learned potential PET-MAD proposed. The other methods are single points on that structure. The electrodes are strained onto the film, by amounts and in cells that can differ between members. An alloy is one ordered arrangement. A stack with an electrode of pure Fe, Co or Ni has collinear spin, and any other has no spin, even if it's magnetic. A barrier is the distance from the Fermi level to the film's band edge, extrapolated to its outermost cations along the straight line of the electrostatic potential at its middle's atoms, whose slope is the field. In a polar (001) fluorite that line is fitted with a tail from each face, which falls to 31% a plane, so its field is the one that the middle would have without the faces' distortions. These ideal interfaces miss our marks against measured ones, which are rough, oxidised and full of defects. Our 52 barriers with HSE06's edges are a mean of 0.6 eV (28%) off, counting three that we couldn't calculate as wholly wrong, and their changes between electrodes 0.47 eV (94%), with 71% of signs right. In GaN the Fermi level always came out too near the valence band, by up to 1.2 eV. In our own tests, HSE06 in the whole stack differed from its edges alone by a mean of 0.15 eV, and by up to 0.7 (25%). An electrode twice as thick moved two stacks' barriers by up to 0.07 eV (3%), and Quantum ESPRESSO matched VASP's PBEsol barriers to a mean of 0.01 eV (under 1%). Faces of nearly the same energy can have very different barriers, and the search can miss a lower one. Between HfO₂, Hf₀.₅Zr₀.₅O₂ and ZrO₂ on one electrode, beyond the usual shift between those films, 30% of the barriers differed by over 0.25 eV (14% of their mean), and the worst by 2.5 eV, which can reverse the change on switching. So such a difference may come from the face that was found, and not from the film or electrode."], "members": [{"member": "ending in BaO", "note": "It has doubts on a band edge that may pin a lower method.", "PBEsol": 0.32, "LDA": 0.28, "RPBE": 0.37, "TASK": 0.56}, {"member": "ending in TiO₂", "note": "It has doubts on the k-mesh. ", "r²SCAN+rVV10": 0.24, "PBEsol": 0.17, "LDA": 0.15, "RPBE": 0.2, "TASK": 0.33}]}, {"quantity": "the upward polarisation in the film's middle, as a share of the bulk's at the same strain, after relaxing from the upward state", "methods_and_checks": ["Each is a shorted, periodic stack at 0 K, relaxed in r²SCAN+rVV10 in VASP from one domain, with interfaces that the learned potential PET-MAD proposed. The other methods are single points on that structure. The electrodes are strained onto the film, by amounts and in cells that can differ between members. An alloy is one ordered arrangement. A stack with an electrode of pure Fe, Co or Ni has collinear spin, and any other has no spin, even if it's magnetic. The barriers' changes on switching also miss our mark. Eight are a mean of 0.7 eV (130%) from measured ones, which is worse than guessing no change. SrRuO₃'s screening length on BaTiO₃ is 2.1 and 3.4 times two measured ones. An electrode twice as thick moved two stacks' changes by 0.05 eV (14 and 10%). Faces of nearly the same energy can have very different barriers, and the search can miss a lower one. Between HfO₂, Hf₀.₅Zr₀.₅O₂ and ZrO₂ on one electrode, beyond the usual shift between those films, 30% of the barriers differed by over 0.25 eV (14% of their mean), and the worst by 2.5 eV, which can reverse the change on switching. So such a difference may come from the face that was found, and not from the film or electrode."], "members": [{"member": "ending in BaO", "note": "It has doubts on a band edge that may pin a lower method.", "r²SCAN+rVV10": 1.02}, {"member": "ending in TiO₂", "note": "It has doubts on the k-mesh. ", "r²SCAN+rVV10": 0.8}]}, {"quantity": "the top electrode's electron barrier with the polarisation pointing away from it, less that with it pointing towards it, in eV", "methods_and_checks": ["Each is a shorted, periodic stack at 0 K, relaxed in r²SCAN+rVV10 in VASP from one domain, with interfaces that the learned potential PET-MAD proposed. The other methods are single points on that structure. The electrodes are strained onto the film, by amounts and in cells that can differ between members. An alloy is one ordered arrangement. A stack with an electrode of pure Fe, Co or Ni has collinear spin, and any other has no spin, even if it's magnetic. A barrier is the distance from the Fermi level to the film's band edge, extrapolated to its outermost cations along the straight line of the electrostatic potential at its middle's atoms, whose slope is the field. In a polar (001) fluorite that line is fitted with a tail from each face, which falls to 31% a plane, so its field is the one that the middle would have without the faces' distortions. A cubic electrode on a perovskite starts from one registry in both polarities, and otherwise each polarity has its own lowest interfaces. A change in their bonding can outweigh the imperfect screening, and reverse the sign. The barriers' changes on switching also miss our mark. Eight are a mean of 0.7 eV (130%) from measured ones, which is worse than guessing no change. SrRuO₃'s screening length on BaTiO₃ is 2.1 and 3.4 times two measured ones. An electrode twice as thick moved two stacks' changes by 0.05 eV (14 and 10%). Faces of nearly the same energy can have very different barriers, and the search can miss a lower one. Between HfO₂, Hf₀.₅Zr₀.₅O₂ and ZrO₂ on one electrode, beyond the usual shift between those films, 30% of the barriers differed by over 0.25 eV (14% of their mean), and the worst by 2.5 eV, which can reverse the change on switching. So such a difference may come from the face that was found, and not from the film or electrode."]}, {"quantity": "the top electrode's effective screening length, in Å", "methods_and_checks": ["Each is a shorted, periodic stack at 0 K, relaxed in r²SCAN+rVV10 in VASP from one domain, with interfaces that the learned potential PET-MAD proposed. The other methods are single points on that structure. The electrodes are strained onto the film, by amounts and in cells that can differ between members. An alloy is one ordered arrangement. A stack with an electrode of pure Fe, Co or Ni has collinear spin, and any other has no spin, even if it's magnetic. A barrier is the distance from the Fermi level to the film's band edge, extrapolated to its outermost cations along the straight line of the electrostatic potential at its middle's atoms, whose slope is the field. In a polar (001) fluorite that line is fitted with a tail from each face, which falls to 31% a plane, so its field is the one that the middle would have without the faces' distortions. The effective screening length is ε₀ times the barrier's change on switching, over the displacement field's. A cubic electrode on a perovskite starts from one registry in both polarities, and otherwise each polarity has its own lowest interfaces. A change in their bonding can outweigh the imperfect screening, and reverse the sign. The barriers' changes on switching also miss our mark. Eight are a mean of 0.7 eV (130%) from measured ones, which is worse than guessing no change. SrRuO₃'s screening length on BaTiO₃ is 2.1 and 3.4 times two measured ones. An electrode twice as thick moved two stacks' changes by 0.05 eV (14 and 10%). Faces of nearly the same energy can have very different barriers, and the search can miss a lower one. Between HfO₂, Hf₀.₅Zr₀.₅O₂ and ZrO₂ on one electrode, beyond the usual shift between those films, 30% of the barriers differed by over 0.25 eV (14% of their mean), and the worst by 2.5 eV, which can reverse the change on switching. So such a difference may come from the face that was found, and not from the film or electrode."]}, {"quantity": "the field along the polarisation, in MV/cm", "methods_and_checks": ["Each is a shorted, periodic stack at 0 K, relaxed in r²SCAN+rVV10 in VASP from one domain, with interfaces that the learned potential PET-MAD proposed. The other methods are single points on that structure. The electrodes are strained onto the film, by amounts and in cells that can differ between members. An alloy is one ordered arrangement. A stack with an electrode of pure Fe, Co or Ni has collinear spin, and any other has no spin, even if it's magnetic. A barrier is the distance from the Fermi level to the film's band edge, extrapolated to its outermost cations along the straight line of the electrostatic potential at its middle's atoms, whose slope is the field. In a polar (001) fluorite that line is fitted with a tail from each face, which falls to 31% a plane, so its field is the one that the middle would have without the faces' distortions. A cubic electrode on a perovskite starts from one registry in both polarities, and otherwise each polarity has its own lowest interfaces. A change in their bonding can outweigh the imperfect screening, and reverse the sign. The barriers' changes on switching also miss our mark. Eight are a mean of 0.7 eV (130%) from measured ones, which is worse than guessing no change. SrRuO₃'s screening length on BaTiO₃ is 2.1 and 3.4 times two measured ones. An electrode twice as thick moved two stacks' changes by 0.05 eV (14 and 10%). Faces of nearly the same energy can have very different barriers, and the search can miss a lower one. Between HfO₂, Hf₀.₅Zr₀.₅O₂ and ZrO₂ on one electrode, beyond the usual shift between those films, 30% of the barriers differed by over 0.25 eV (14% of their mean), and the worst by 2.5 eV, which can reverse the change on switching. So such a difference may come from the face that was found, and not from the film or electrode."]}]}